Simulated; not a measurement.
{"formula": "Mg4HgS5", "space_group": "R3m", "property": "Seebeck coefficient against doping and temperature", "of": {"carriers": "holes"}, "method": {"name": "Boltzmann equation at a constant relaxation time, on HSE06's bands with spin–orbit coupling, as our own script fitted them to its levels and r²SCAN's", "program": "The DFT code and BoltzTraP2 26.3.1", "known_error": "In our only tests with gaps over 1 eV in r²SCAN, on three oxides and TiCoSb, whose gaps reach 2.2 eV, it fell short of all 14 measured coefficients, typically by a third. Our checks add no k-points between the lines that a note describes, so a value can occasionally be off by several times what they show, above all where many bands cross near an edge, as in a supercell."}, "notes": ["Each mass is that of one parabolic band with as many holes and the same conductivity or Seebeck coefficient.", "While one sign of carrier conducts, the coefficient depends on how the relaxation time changes with energy, and not on its length. The second set of values has scattering in proportion to the density of states, which in doped crystals missed measurements by more, nearly always falling short, and sometimes had the wrong sign.", "The highest power factor is sought among the dopings of 10¹⁷ to 10²¹ per cm³ that give the coefficient the carriers' own sign, and leave the Fermi level within 0.5 eV of the gap.", "Doping only moves the Fermi level in the static crystal's bands, which is crude at 10²¹ per cm³. Phonon drag and polarons are left out, and whether the crystal can be so doped or so heated isn't calculated.", "The remaining notes are on the crystal's structure and ground state.", "The gap in r²SCAN is typically 20 to 30% too narrow, by our tests."], "caution": "Some of these results are doubtful; see the notes after them.", "structure": {"cell": {"a": 4.044, "c": 49.432}, "sites": [["Mg", "3a", 0, 0, 0], ["Mg", "3a", 0, 0, 0.1969], ["Mg", "3a", 0, 0, 0.3988], ["Mg", "3a", 0, 0, 0.7978], ["Hg", "3a", 0, 0, 0.597], ["S", "3a", 0, 0, 0.1472], ["S", "3a", 0, 0, 0.3492], ["S", "3a", 0, 0, 0.5454], ["S", "3a", 0, 0, 0.7482], ["S", "3a", 0, 0, 0.9505]], "relaxed_in": "r²SCAN", "starting_structure": "a calculated one from the Alexandria database"}, "values": {"net_doping_per_cm3": [1e+18, 1e+19, 1e+20, 1e+21], "seebeck_coefficient_microvolt_per_K": {"300 K": [556, 358, 159, 23], "600 K": [614, 416, 217, 46], "900 K": [648, 450, 252, 68]}, "seebeck_coefficient_with_scattering_by_density_of_states_microvolt_per_K": {"300 K": [556, 358, 157, 17], "600 K": [610, 411, 212, 36], "900 K": [640, 442, 243, 52]}, "seebeck_coefficient_by_axis_microvolt_per_K": {"a": {"300 K": [556, 358, 159, 23], "600 K": [614, 415, 217, 46], "900 K": [648, 450, 252, 67]}, "c": {"300 K": [null, null, null, null], "600 K": [null, null, null, null], "900 K": [null, null, null, null]}}, "conductivity_over_relaxation_time_1e18_per_ohm_m_s": {"300 K": [0.029, 0.29, 2.8, 24], "600 K": [0.027, 0.27, 2.7, 24], "900 K": [0.026, 0.26, 2.6, 23]}, "conductivity_over_relaxation_time_by_axis_1e18_per_ohm_m_s": {"a": {"300 K": [0.043, 0.43, 4.2, 36], "600 K": [0.041, 0.41, 4.1, 35], "900 K": [0.039, 0.39, 3.9, 34]}, "c": {"300 K": [null, null, null, null], "600 K": [null, null, null, null], "900 K": [null, null, null, null]}}, "fermi_level_below_the_valence_band_top_eV": {"300 K": [-0.12, -0.06, 0.02, 0.28], "600 K": [-0.27, -0.15, -0.02, 0.27], "900 K": [-0.44, -0.26, -0.07, 0.27]}, "conductivity_mass_in_electron_masses": {"300 K": [0.99, 0.99, 1.0, 1.2], "600 K": [1.0, 1.0, 1.0, 1.2], "900 K": [1.1, 1.1, 1.1, 1.2]}, "seebeck_mass_in_electron_masses": {"300 K": [1.6, 1.6, 1.4, 0.77], "600 K": [1.3, 1.3, 1.2, 0.78], "900 K": [1.1, 1.1, 1.1, 0.77]}, "highest_power_factor_over_relaxation_time_1e10_W_per_m_K2_s": {"300 K": 7.2, "600 K": 14, "900 K": 19}, "doping_at_that_power_factor_per_cm3": {"300 K": 9e+19, "600 K": 2e+20, "900 K": 3e+20}, "seebeck_coefficient_at_that_power_factor_microvolt_per_K": {"300 K": 172, "600 K": 172, "900 K": 173}, "gap_of_these_bands_eV": 2.28}, "ground_state": {"method": "r²SCAN", "program": "dft", "energy_above_hull_meV_per_atom": 38, "magnetic_order": "none"}, "notes_on_the_results": {"notes": ["The bands are r²SCAN's, corrected by a fit to HSE06's own levels at 50 k-points. Near the edges the fit misses a point that is left out of it by about 3 meV, on average.", "The bands have a gap of 2.28 eV, against a gap of 1.69 eV in r²SCAN with spin–orbit coupling.", "The sums count the calculated bands' states within 1.2 eV of the band edges, with BoltzTraP2's limit on the Fermi function's argument (fd._FD_XMAX) set to 60. For the second set, our script finds the mean squared velocity at each energy in bins of 0.005 meV, on up to eight randomly shifted k-meshes.", "BoltzTraP2 interpolated the bands from 453 k-points that symmetry leaves distinct, and misses further points near the edges by about 1 meV. The crystal's lattice planes lie up to 16.5 Å apart, so each k-point near a band edge was put on a line of 16 across the zone, at right angles to those planes. As a check, the sums were repeated with lines of half as many, and with a Fourier series that is smoother from one line to the next, each time with other random shifts. That changes the given tables of Seebeck coefficients and conductivities by 4% or less, with a coefficient's size taken as at least 86 μV/K and at most 500. Any that it changes by over 5%, or doesn't give, is null, as is an axis's coefficient wherever its conductivity is. So is any mass or power factor that rests on one, or itself changes by over 10%, or whose best doping isn't settled. The values along an axis are null wherever it conducts under 2% as well as the best, since the fit's errors of a few meV can exceed the bands' own dispersion along it.", "The values without an axis are for grains of all orientations side by side. It can conduct under 5% as well along c as it does at best, so the coefficient there is of little use."]}, "run_times": {"this_property": ["r²SCAN+SOC single point with band energies, 8 runs (10 atoms, 49 k-points): from 9 s (bands at 21 k-points) to 77 s (bands at 122 k-points) on 16 vCPUs, summing to 4.8 min.", "r²SCAN+SOC single point with band energies (10 atoms, 49 k-points, bands at 4 k-points): 24 s on 4 vCPUs (AMD EPYC).", "Gaussian-process model of a hybrid's correction to the bands, 3 runs: 1 s each on 4 vCPUs (AMD EPYC), summing to 3 s.", "HSE06+SOC single point with band energies, 2 runs (10 atoms, 16 k-points, light settings): 4.0 min (bands at 20 k-points) and 4.7 min (bands at 26 k-points) on 16 vCPUs (AMD EPYC).", "BoltzTraP2, band interpolation and Boltzmann transport, 3 runs (10 atoms, 8 bands): from 29 s (237 irreducible k-points) to 33 s (453 irreducible k-points) on 4 vCPUs (Intel Xeon), summing to 94 s.", "Together these used 3.7 vCPU-hours."]}}